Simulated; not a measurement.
{"material": "amorphous Ti₀.₉Sc₀.₁O₁.₉₅ on GaAs", "family": "amorphous insulators on silicon, germanium and other cubic channels", "design": {"channel": "GaAs", "host": "Ti", "guest": "Sc", "share": 0.1, "nitrogen": 0}, "what": "one periodic stack of amorphous Ti₀.₉Sc₀.₁O₁.₉₅ and GaAs(001), with two interfaces", "formula": "Ga48Sc4Ti40As40O98", "method": "A stack is periodic, with two abrupt interfaces on GaAs(001), and has no native oxide, interlayer, hydrogen or fixed charge. Both of the channel's faces end in Ga. The insulator has just enough extra anions to take the electrons of the faces' cut bonds. The insulator was melted and quenched between the faces by the learned potential PET-MAD, with every mass set to 25 u, under restraints that keep the channel whole, its back bonds free of anions, the anions apart and the film unpolarised. Then r²SCAN relaxed it for up to about eight steps at one k-point, with the channel's inner planes held, and lined up the two sides by the potentials at their atoms. The insulator's edges are medians over 6 cells of the glass alone, which PET-MAD quenched and r²SCAN relaxed. They are from PBE0 with 1/ε∞ of exact exchange, in one snapshot of PET-MAD's zero-point and 300 K vibrations. The channel's edges are HSE06's at r²SCAN's lattice, with the valence edge raised as spin–orbit coupling raises r²SCAN's. The code is our DFT code, but for the channel's lattice and spin–orbit shift and the glass's ε∞, which are VASP's.", "check_against_measurements": {"summary": "This method failed its check, against internal photoemission from one group on 12 channels and photoemission from seven groups on silicon. Between channels, a change in the insulator's conduction edge over the channel's valence edge was 0.68 eV off (root mean square), where 0.5 was allowed and predicting no change gives 0.70. A change of insulator was 0.69 eV off for electrons, against 0.64, and 0.87 for holes, against 0.92. Without silica, both were about twice as far off as predicting no change. Against internal photoemission, the conduction edges of insulators other than silica lay 0.5 eV too low on silicon, on average, and 0.5 eV too high on germanium. Barriers for holes were 0.7 eV too high on average, and Al₂O₃'s and HfO₂'s on silicon 0.9 to 2.3 eV too high. Nine of the alloy channels weren't compared, SiGe among them. The channel's gap, which the barrier for electrons subtracts, is unchecked, as are the density, the permittivity and the bonds.", "properties": {}}, "caveats": ["The potential feels no long-range field, and it sets where the ions near the interface end up, and so the interface's dipole. Melting eight pairs again in r²SCAN moved their mean barriers by up to 0.7 eV, and the standard errors leave that out.", "A stack has a gap if r²SCAN gives it over 0.3 eV at its one k-point. The others are averaged in, and the mean is unsound if they are the majority.", "By our own rule, a cell is partly crystallised if its cations' strongest Bragg peak is over half a perfect crystal's. Glassy ones have 0.15 to 0.4 of it, and some lie between.", "The hybrid's gaps of these glasses can miss those of real films by about 2 eV either way. Silica's is 9.9 eV against a measured 8.9 (Afanas'ev and Stesmans, 2000)."], "this_stack": {"electron_barrier_ev": 0.872, "hole_barrier_ev": 2.662, "r2scan_gap_at_one_k_point_ev": 1.492}, "mean_of_all_stacks": {"electron_barrier_ev": 0.654, "hole_barrier_ev": 2.881, "percent_with_a_gap": 100.0}, "partly_crystallised": false, "strongest_bragg_peak_of_the_cations": 0.47, "mean_atom_of_the_channel_faces": {"bonds_to_insulator_anions": 2.0, "bonds_to_insulator_cations": 0.125, "bonds_along_the_face": 0.0, "share_with_under_four_bonds": 0.0}, "largest_force_left_ev_angstrom": 0.485, "quench_ps": 14.4, "structure_from_learned_potential": {"lattice_angstrom": [[11.336, 0.0, 0.0], [0.0, 11.336, 0.0], [0.0, 0.0, 29.817]], "sites_fractional": [["Ga", 0.97, 0.9866, 0.483], ["Ga", 0.2574, 0.2622, 0.479], ["Ga", 0.9654, 0.4662, 0.4797], ["Ga", 0.2435, 0.7388, 0.4745], ["Ga", 0.5224, 0.0468, 0.4727], ["Ga", 0.7474, 0.2556, 0.4675], ["Ga", 0.4615, 0.486, 0.478], ["Ga", 0.7569, 0.7758, 0.4768], ["As", 0.1182, 0.3738, 0.4321], ["As", 0.3707, 0.1359, 0.4265], ["As", 0.1203, 0.8813, 0.434], ["As", 0.3719, 0.6253, 0.4264], ["As", 0.6152, 0.3872, 0.4287], ["As", 0.8769, 0.1222, 0.4279], ["As", 0.6216, 0.8872, 0.4291], ["As", 0.871, 0.6261, 0.4333], ["Ga", 0.0025, 0.2488, 0.3813], ["Ga", 0.2477, 0.0001, 0.3823], ["Ga", 0.0002, 0.7501, 0.3839], ["Ga", 0.2462, 0.4979, 0.3812], ["Ga", 0.5006, 0.2551, 0.3798], ["Ga", 0.7497, 0.0, 0.3799], ["Ga", 0.5018, 0.7528, 0.3814], ["Ga", 0.7489, 0.5059, 0.382], ["As", 0.125, 0.125, 0.3327], ["As", 0.375, 0.375, 0.3327], ["As", 0.125, 0.625, 0.3327], ["As", 0.375, 0.875, 0.3327], ["As", 0.625, 0.125, 0.3327], ["As", 0.875, 0.375, 0.3327], ["As", 0.625, 0.625, 0.3327], ["As", 0.875, 0.875, 0.3327], ["Ga", 0.0, 0.0, 0.2852], ["Ga", 0.25, 0.25, 0.2852], ["Ga", 0.0, 0.5, 0.2852], ["Ga", 0.25, 0.75, 0.2852], ["Ga", 0.5, 0.0, 0.2852], ["Ga", 0.75, 0.25, 0.2852], ["Ga", 0.5, 0.5, 0.2852], ["Ga", 0.75, 0.75, 0.2852], ["As", 0.125, 0.375, 0.2376], ["As", 0.375, 0.125, 0.2376], ["As", 0.125, 0.875, 0.2376], ["As", 0.375, 0.625, 0.2376], ["As", 0.625, 0.375, 0.2376], ["As", 0.875, 0.125, 0.2376], ["As", 0.625, 0.875, 0.2376], ["As", 0.875, 0.625, 0.2376], ["Ga", 0.0, 0.25, 0.1901], ["Ga", 0.25, 0.0, 0.1901], ["Ga", 0.0, 0.75, 0.1901], ["Ga", 0.25, 0.5, 0.1901], ["Ga", 0.5, 0.25, 0.1901], ["Ga", 0.75, 0.0, 0.1901], ["Ga", 0.5, 0.75, 0.1901], ["Ga", 0.75, 0.5, 0.1901], ["As", 0.125, 0.125, 0.1426], ["As", 0.375, 0.375, 0.1426], ["As", 0.125, 0.625, 0.1426], ["As", 0.375, 0.875, 0.1426], ["As", 0.625, 0.125, 0.1426], ["As", 0.875, 0.375, 0.1426], ["As", 0.625, 0.625, 0.1426], ["As", 0.875, 0.875, 0.1426], ["Ga", 0.9988, 0.9991, 0.0932], ["Ga", 0.251, 0.2538, 0.0932], ["Ga", 0.0036, 0.4927, 0.0918], ["Ga", 0.2501, 0.7518, 0.0949], ["Ga", 0.5009, 0.9916, 0.0953], ["Ga", 0.755, 0.2507, 0.0957], ["Ga", 0.4939, 0.5003, 0.0957], ["Ga", 0.7514, 0.753, 0.0946], ["As", 0.1368, 0.3766, 0.0384], ["As", 0.3715, 0.1137, 0.0506], ["As", 0.1247, 0.8712, 0.0444], ["As", 0.3734, 0.6292, 0.0471], ["As", 0.619, 0.3688, 0.0535], ["As", 0.8801, 0.1312, 0.0445], ["As", 0.6265, 0.8744, 0.0439], ["As", 0.8669, 0.6184, 0.048], ["Ga", 0.0277, 0.226, 0.993], ["Ga", 0.2434, 0.0089, 0.998], ["Ga", 0.0069, 0.724, 0.0027], ["Ga", 0.2467, 0.5331, 0.9902], ["Ga", 0.5168, 0.2234, 0.0084], ["Ga", 0.7242, 0.0344, 0.0011], ["Ga", 0.5255, 0.72, 0.9988], ["Ga", 0.7201, 0.5021, 0.0041], ["O", 0.1563, 0.9984, 0.799], ["O", 0.6654, 0.9522, 0.7806], ["O", 0.2227, 0.1959, 0.7429], ["O", 0.2356, 0.0776, 0.8769], ["O", 0.0253, 0.2952, 0.5906], ["O", 0.824, 0.3993, 0.9793], ["O", 0.4055, 0.3138, 0.9807], ["O", 0.5658, 0.465, 0.7953], ["O", 0.9403, 0.7691, 0.9468], ["O", 0.765, 0.8783, 0.5957], ["O", 0.7446, 0.7988, 0.8751], ["Ti", 0.8054, 0.4222, 0.5592], ["Ti", 0.3343, 0.4284, 0.6843], ["O", 0.3955, 0.6608, 0.7819], ["O", 0.3852, 0.1287, 0.793], ["Ti", 0.0938, 0.2949, 0.8819], ["O", 0.64, 0.7029, 0.7229], ["Ti", 0.8613, 0.391, 0.9214], ["O", 0.8082, 0.8565, 0.7115], ["O", 0.5029, 0.7932, 0.5827], ["O", 0.439, 0.1745, 0.9061], ["O", 0.6648, 0.2543, 0.7513], ["O", 0.4339, 0.2537, 0.5768], ["O", 0.7364, 0.3057, 0.8992], ["O", 0.9276, 0.9814, 0.7893], ["Ti", 0.7853, 0.6286, 0.8606], ["O", 0.1203, 0.6326, 0.9659], ["Ti", 0.0824, 0.619, 0.5549], ["O", 0.8558, 0.8827, 0.5052], ["O", 0.6398, 0.1552, 0.4962], ["O", 0.5448, 0.7924, 0.8241], ["O", 0.6456, 0.7378, 0.518], ["Ti", 0.0615, 0.9008, 0.7677], ["Ti", 0.9119, 0.3884, 0.8046], ["O", 0.5805, 0.8917, 0.6651], ["O", 0.5456, 0.9888, 0.8777], ["O", 0.1864, 0.752, 0.7861], ["O", 0.4641, 0.7346, 0.942], ["O", 0.4165, 0.6244, 0.8604], ["O", 0.2187, 0.4447, 0.5757], ["Ti", 0.1074, 0.0214, 0.906], ["Ti", 0.3977, 0.9409, 0.671], ["O", 0.1565, 0.2742, 0.8258], ["O", 0.2455, 0.9657, 0.5564], ["O", 0.8722, 0.6017, 0.7074], ["O", 0.6082, 0.5888, 0.9741], ["O", 0.1531, 0.7098, 0.6967], ["O", 0.2103, 0.1822, 0.5301], ["O", 0.7593, 0.0422, 0.8616], ["Ti", 0.0563, 0.6601, 0.8124], ["O", 0.6561, 0.4688, 0.6976], ["Ti", 0.9013, 0.0778, 0.8355], ["Ti", 0.5915, 0.644, 0.5605], ["O", 0.2149, 0.1426, 0.6141], ["O", 0.868, 0.3829, 0.7452], ["O", 0.0811, 0.5859, 0.6237], ["Ti", 0.3822, 0.0103, 0.8957], ["O", 0.9702, 0.7333, 0.5559], ["O", 0.9846, 0.4045, 0.8664], ["Sc", 0.9229, 0.9859, 0.6793], ["O", 0.6906, 0.3037, 0.5649], ["Ti", 0.8359, 0.2197, 0.7271], ["Ti", 0.6014, 0.9156, 0.6055], ["Ti", 0.3104, 0.6826, 0.7284], ["O", 0.7378, 0.6668, 0.799], ["O", 0.1459, 0.6277, 0.5001], ["O", 0.8017, 0.2844, 0.6735], ["Ti", 0.8529, 0.8746, 0.912], ["Ti", 0.4812, 0.5916, 0.9173], ["O", 0.7624, 0.0705, 0.7032], ["O", 0.6209, 0.1382, 0.9722], ["O", 0.3388, 0.8727, 0.8591], ["O", 0.6253, 0.6348, 0.6229], ["O", 0.9765, 0.1554, 0.7143], ["Ti", 0.0751, 0.1423, 0.5818], ["Ti", 0.5488, 0.6369, 0.8131], ["Ti", 0.2241, 0.1444, 0.8012], ["Ti", 0.911, 0.8744, 0.5712], ["O", 0.4073, 0.4493, 0.6295], ["O", 0.0065, 0.4235, 0.6765], ["Sc", 0.0564, 0.5605, 0.7132], ["O", 0.3055, 0.0645, 0.6895], ["O", 0.1166, 0.0886, 0.9658], ["Ti", 0.1351, 0.7633, 0.6376], ["Ti", 0.5825, 0.6099, 0.6792], ["O", 0.3746, 0.8194, 0.7141], ["Ti", 0.662, 0.9589, 0.7194], ["O", 0.0293, 0.5205, 0.7855], ["O", 0.434, 0.3201, 0.7186], ["O", 0.6351, 0.0729, 0.5934], ["O", 0.8329, 0.4689, 0.618], ["O", 0.2096, 0.7226, 0.5814], ["O", 0.5075, 0.0434, 0.7166], ["Ti", 0.6316, 0.3869, 0.8538], ["Ti", 0.5841, 0.3769, 0.7425], ["O", 0.5909, 0.2465, 0.8404], ["Ti", 0.3339, 0.8361, 0.5721], ["O", 0.4734, 0.5352, 0.5404], ["O", 0.3504, 0.5162, 0.9426], ["O", 0.0741, 0.9489, 0.7119], ["O", 0.9693, 0.9424, 0.8792], ["Ti", 0.3845, 0.3275, 0.9228], ["O", 0.5142, 0.413, 0.8981], ["O", 0.2337, 0.5141, 0.7214], ["O", 0.1446, 0.8584, 0.9196], ["O", 0.7861, 0.4571, 0.8303], ["O", 0.4251, 0.5882, 0.6955], ["O", 0.8271, 0.5495, 0.9108], ["Ti", 0.395, 0.1532, 0.7332], ["Sc", 0.143, 0.1497, 0.6811], ["Ti", 0.0993, 0.415, 0.6209], ["O", 0.9751, 0.4953, 0.5415], ["O", 0.9605, 0.6886, 0.8623], ["O", 0.3626, 0.3723, 0.5022], ["O", 0.4256, 0.9863, 0.6108], ["O", 0.7912, 0.9688, 0.9515], ["O", 0.1793, 0.6631, 0.8635], ["O", 0.9658, 0.7505, 0.7726], ["Ti", 0.0843, 0.7173, 0.9112], ["O", 0.6245, 0.5911, 0.8693], ["Ti", 0.8017, 0.714, 0.7412], ["O", 0.2678, 0.8563, 0.641], ["Ti", 0.8375, 0.4391, 0.6761], ["O", 0.886, 0.2236, 0.8056], ["O", 0.9949, 0.296, 0.9395], ["Ti", 0.3259, 0.0991, 0.5665], ["Ti", 0.5838, 0.1863, 0.5573], ["Ti", 0.3741, 0.4112, 0.5706], ["O", 0.0071, 0.089, 0.633], ["O", 0.2106, 0.3411, 0.6603], ["Ti", 0.3129, 0.7369, 0.8338], ["O", 0.4588, 0.0655, 0.5293], ["O", 0.9931, 0.0211, 0.5452], ["O", 0.3444, 0.9745, 0.9513], ["O", 0.7143, 0.5384, 0.5447], ["Sc", 0.6251, 0.1503, 0.8966], ["O", 0.8499, 0.353, 0.4989], ["O", 0.0171, 0.1426, 0.8775], ["O", 0.9999, 0.8562, 0.6288], ["O", 0.3501, 0.7921, 0.515], ["Ti", 0.6453, 0.9096, 0.839], ["O", 0.2262, 0.3308, 0.9124]]}, "structure_after_r2scan": {"lattice_angstrom": [[11.336, 0.0, 0.0], [0.0, 11.336, 0.0], [0.0, 0.0, 29.817]], "sites_fractional": [["Ga", 0.9747, 0.9818, 0.4816], ["Ga", 0.2608, 0.2617, 0.4796], ["Ga", 0.969, 0.4676, 0.4773], ["Ga", 0.2511, 0.7372, 0.4696], ["Ga", 0.529, 0.0491, 0.4737], ["Ga", 0.7512, 0.2581, 0.4667], ["Ga", 0.4659, 0.4884, 0.4777], ["Ga", 0.7621, 0.773, 0.4759], ["As", 0.1205, 0.3711, 0.4316], ["As", 0.3736, 0.1341, 0.4277], ["As", 0.1229, 0.8799, 0.4325], ["As", 0.3784, 0.6221, 0.4233], ["As", 0.6166, 0.3876, 0.4284], ["As", 0.8798, 0.1215, 0.4282], ["As", 0.6252, 0.8883, 0.4299], ["As", 0.8735, 0.6252, 0.432], ["Ga", 0.0027, 0.2486, 0.3809], ["Ga", 0.2492, 0.0007, 0.382], ["Ga", 0.0012, 0.7502, 0.383], ["Ga", 0.246, 0.4959, 0.3807], ["Ga", 0.5004, 0.2548, 0.3801], ["Ga", 0.7514, 0.0013, 0.38], ["Ga", 0.5053, 0.7555, 0.3809], ["Ga", 0.7497, 0.5059, 0.3814], ["As", 0.125, 0.125, 0.3327], ["As", 0.375, 0.375, 0.3327], ["As", 0.125, 0.625, 0.3327], ["As", 0.375, 0.875, 0.3327], ["As", 0.625, 0.125, 0.3327], ["As", 0.875, 0.375, 0.3327], ["As", 0.625, 0.625, 0.3327], ["As", 0.875, 0.875, 0.3327], ["Ga", 0.0, 0.0, 0.2852], ["Ga", 0.25, 0.25, 0.2852], ["Ga", 0.0, 0.5, 0.2852], ["Ga", 0.25, 0.75, 0.2852], ["Ga", 0.5, 0.0, 0.2852], ["Ga", 0.75, 0.25, 0.2852], ["Ga", 0.5, 0.5, 0.2852], ["Ga", 0.75, 0.75, 0.2852], ["As", 0.125, 0.375, 0.2376], ["As", 0.375, 0.125, 0.2376], ["As", 0.125, 0.875, 0.2376], ["As", 0.375, 0.625, 0.2376], ["As", 0.625, 0.375, 0.2376], ["As", 0.875, 0.125, 0.2376], ["As", 0.625, 0.875, 0.2376], ["As", 0.875, 0.625, 0.2376], ["Ga", 0.0, 0.25, 0.1901], ["Ga", 0.25, 0.0, 0.1901], ["Ga", 0.0, 0.75, 0.1901], ["Ga", 0.25, 0.5, 0.1901], ["Ga", 0.5, 0.25, 0.1901], ["Ga", 0.75, 0.0, 0.1901], ["Ga", 0.5, 0.75, 0.1901], ["Ga", 0.75, 0.5, 0.1901], ["As", 0.125, 0.125, 0.1426], ["As", 0.375, 0.375, 0.1426], ["As", 0.125, 0.625, 0.1426], ["As", 0.375, 0.875, 0.1426], ["As", 0.625, 0.125, 0.1426], ["As", 0.875, 0.375, 0.1426], ["As", 0.625, 0.625, 0.1426], ["As", 0.875, 0.875, 0.1426], ["Ga", 0.998, 0.0006, 0.0928], ["Ga", 0.2515, 0.2532, 0.0931], ["Ga", 0.0031, 0.4923, 0.0923], ["Ga", 0.2505, 0.7523, 0.095], ["Ga", 0.5007, 0.9918, 0.0951], ["Ga", 0.7561, 0.2493, 0.095], ["Ga", 0.4947, 0.4997, 0.0958], ["Ga", 0.7503, 0.7534, 0.0947], ["As", 0.1364, 0.3765, 0.0383], ["As", 0.3724, 0.1143, 0.0497], ["As", 0.1259, 0.8734, 0.0447], ["As", 0.3747, 0.629, 0.0472], ["As", 0.6187, 0.3677, 0.0528], ["As", 0.8789, 0.1302, 0.0422], ["As", 0.6265, 0.8751, 0.043], ["As", 0.8651, 0.6169, 0.0487], ["Ga", 0.028, 0.2276, 0.9917], ["Ga", 0.2429, 0.0099, 0.9971], ["Ga", 0.0076, 0.7249, 0.0059], ["Ga", 0.2465, 0.5329, 0.9914], ["Ga", 0.5188, 0.2219, 0.0066], ["Ga", 0.7231, 0.0322, 0.9978], ["Ga", 0.5244, 0.7207, 0.9985], ["Ga", 0.7188, 0.5035, 0.004], ["O", 0.1594, 0.0211, 0.7927], ["O", 0.6787, 0.9442, 0.7792], ["O", 0.2326, 0.2068, 0.7366], ["O", 0.2333, 0.0755, 0.8758], ["O", 0.0329, 0.2911, 0.587], ["O", 0.8189, 0.4, 0.9772], ["O", 0.4081, 0.3115, 0.9782], ["O", 0.5543, 0.4719, 0.7932], ["O", 0.938, 0.7709, 0.9513], ["O", 0.784, 0.8688, 0.5942], ["O", 0.7402, 0.7983, 0.8734], ["Ti", 0.8208, 0.419, 0.5596], ["Ti", 0.3317, 0.406, 0.6801], ["O", 0.3584, 0.6775, 0.7824], ["O", 0.3881, 0.134, 0.7902], ["Ti", 0.0933, 0.2985, 0.8795], ["O", 0.6603, 0.7066, 0.7276], ["Ti", 0.8586, 0.3899, 0.9203], ["O", 0.818, 0.864, 0.7047], ["O", 0.5166, 0.8082, 0.5791], ["O", 0.4391, 0.1746, 0.9026], ["O", 0.6652, 0.2772, 0.7478], ["O", 0.44, 0.2614, 0.5758], ["O", 0.7347, 0.3065, 0.8959], ["O", 0.9313, 0.9743, 0.7891], ["Ti", 0.7819, 0.6276, 0.8593], ["O", 0.1204, 0.6343, 0.9698], ["Ti", 0.1071, 0.6059, 0.551], ["O", 0.8634, 0.8771, 0.5042], ["O", 0.6426, 0.1619, 0.4965], ["O", 0.563, 0.7749, 0.8155], ["O", 0.6508, 0.7228, 0.5157], ["Ti", 0.0674, 0.9126, 0.7652], ["Ti", 0.9136, 0.3931, 0.803], ["O", 0.6013, 0.8937, 0.6615], ["O", 0.5429, 0.9867, 0.8734], ["O", 0.142, 0.7867, 0.8048], ["O", 0.4641, 0.7353, 0.941], ["O", 0.4038, 0.6266, 0.8614], ["O", 0.2123, 0.4586, 0.5723], ["Ti", 0.1048, 0.0225, 0.9058], ["Ti", 0.4167, 0.9321, 0.666], ["O", 0.1552, 0.2872, 0.8225], ["O", 0.2665, 0.9621, 0.5543], ["O", 0.8801, 0.607, 0.6997], ["O", 0.6067, 0.589, 0.9726], ["O", 0.1886, 0.7139, 0.6972], ["O", 0.2191, 0.1822, 0.5318], ["O", 0.7548, 0.0494, 0.8561], ["Ti", 0.008, 0.6794, 0.8081], ["O", 0.6683, 0.482, 0.6955], ["Ti", 0.9005, 0.0788, 0.8343], ["Ti", 0.5992, 0.6406, 0.5619], ["O", 0.2201, 0.1287, 0.615], ["O", 0.8746, 0.3906, 0.7434], ["O", 0.0936, 0.5931, 0.6279], ["Ti", 0.3795, 0.0121, 0.894], ["O", 0.9948, 0.7292, 0.5525], ["O", 0.9799, 0.4063, 0.8646], ["Sc", 0.9223, 0.0003, 0.6788], ["O", 0.7043, 0.3033, 0.5653], ["Ti", 0.8369, 0.2273, 0.7275], ["Ti", 0.629, 0.9157, 0.6022], ["Ti", 0.3319, 0.6533, 0.7217], ["O", 0.8338, 0.6798, 0.7989], ["O", 0.1594, 0.622, 0.496], ["O", 0.8049, 0.29, 0.6729], ["Ti", 0.8545, 0.8647, 0.9118], ["Ti", 0.48, 0.5908, 0.9188], ["O", 0.7636, 0.0782, 0.7052], ["O", 0.6208, 0.1381, 0.969], ["O", 0.3392, 0.8712, 0.8583], ["O", 0.6139, 0.6427, 0.6263], ["O", 0.9764, 0.1608, 0.7126], ["Ti", 0.0834, 0.1398, 0.5804], ["Ti", 0.5105, 0.627, 0.8159], ["Ti", 0.228, 0.1631, 0.7954], ["Ti", 0.9353, 0.8655, 0.5698], ["O", 0.3952, 0.4609, 0.6286], ["O", 0.0158, 0.4279, 0.6805], ["Sc", 0.0652, 0.5772, 0.7119], ["O", 0.3117, 0.0408, 0.6932], ["O", 0.1156, 0.0909, 0.9648], ["Ti", 0.1552, 0.7558, 0.6343], ["Ti", 0.5738, 0.6357, 0.6837], ["O", 0.4367, 0.7512, 0.6932], ["Ti", 0.6715, 0.9562, 0.7186], ["O", 0.0287, 0.5332, 0.7849], ["O", 0.4426, 0.3001, 0.7098], ["O", 0.6542, 0.0727, 0.5907], ["O", 0.8778, 0.4571, 0.6166], ["O", 0.2274, 0.7148, 0.578], ["O", 0.5144, 0.0254, 0.7173], ["Ti", 0.6294, 0.3871, 0.8505], ["Ti", 0.5769, 0.3947, 0.7354], ["O", 0.5888, 0.2474, 0.8372], ["Ti", 0.3483, 0.829, 0.5664], ["O", 0.4785, 0.5356, 0.541], ["O", 0.3516, 0.5162, 0.9435], ["O", 0.0804, 0.9623, 0.708], ["O", 0.9602, 0.9522, 0.8801], ["Ti", 0.3851, 0.3265, 0.9208], ["O", 0.5114, 0.4143, 0.8949], ["O", 0.2389, 0.5065, 0.7149], ["O", 0.1395, 0.8633, 0.9185], ["O", 0.7821, 0.4616, 0.8262], ["O", 0.4536, 0.5351, 0.7103], ["O", 0.8251, 0.55, 0.9083], ["Ti", 0.404, 0.1416, 0.7301], ["Sc", 0.1494, 0.1304, 0.6804], ["Ti", 0.0822, 0.4182, 0.6226], ["O", 0.9846, 0.4959, 0.5389], ["O", 0.9569, 0.703, 0.8685], ["O", 0.3604, 0.3791, 0.5014], ["O", 0.4389, 0.0118, 0.6156], ["O", 0.7811, 0.9631, 0.947], ["O", 0.1791, 0.6511, 0.8729], ["O", 0.9934, 0.7527, 0.75], ["Ti", 0.0834, 0.7153, 0.9142], ["O", 0.621, 0.5927, 0.8649], ["Ti", 0.8228, 0.7215, 0.7349], ["O", 0.2934, 0.8488, 0.6368], ["Ti", 0.8421, 0.4435, 0.676], ["O", 0.8868, 0.2262, 0.802], ["O", 0.9941, 0.2985, 0.938], ["Ti", 0.3378, 0.1002, 0.5682], ["Ti", 0.5927, 0.1904, 0.5582], ["Ti", 0.3683, 0.4169, 0.5688], ["O", 0.0081, 0.0878, 0.6307], ["O", 0.2046, 0.3342, 0.6536], ["Ti", 0.2817, 0.7409, 0.8375], ["O", 0.4702, 0.0673, 0.5311], ["O", 0.0078, 0.0138, 0.5432], ["O", 0.343, 0.977, 0.9496], ["O", 0.7247, 0.5378, 0.5534], ["Sc", 0.6249, 0.1488, 0.8935], ["O", 0.8524, 0.3579, 0.4977], ["O", 0.0184, 0.1478, 0.8739], ["O", 0.0251, 0.8511, 0.6253], ["O", 0.3622, 0.7869, 0.5095], ["Ti", 0.6441, 0.9039, 0.8369], ["O", 0.2264, 0.3298, 0.9105]]}, "definitions": "The barrier for holes is the channel's valence edge less the insulator's, and that for electrons is the insulator's conduction edge less the channel's. By our own rule, the glass's valence edge passes over one filled level for every 20 anions, which in oxides usually puts it 0.2 to 0.7 eV under the highest, and with nitrogen can put it further. Its conduction edge passes over up to as many empty levels that are spread over fewer than ten atoms.", "run_times": ["r²SCAN and HSE06 on the channel's crystal in our DFT code (8 atoms): 46 s on 16 vCPUs (Intel Xeon).", "melt, quench and vibrations of the glass with PET-MAD, 6 runs (106 atoms): 1,578 to 1,669 s each on 4 vCPUs (AMD EPYC).", "r²SCAN relaxation of the glass in our DFT code, 6 runs (106 atoms): 140 to 824 s each on 16 vCPUs (AMD EPYC, Intel Xeon).", "levels of the glass in our DFT code, once with HSE06 and twice with dielectric-dependent PBE0, 6 runs (106 atoms): 296 to 1,146 s each on 16 vCPUs (AMD EPYC, Intel Xeon).", "melt and quench of the insulator on the channel with PET-MAD, 10 runs (230 atoms): 1,142 to 4,284 s each on 16 vCPUs (AMD EPYC).", "r²SCAN relaxation of the stack in our DFT code, 10 runs (230 atoms): 232 to 884 s each on 16 vCPUs (AMD EPYC, Intel Xeon)."]}